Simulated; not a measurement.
{"formula": "SrTi(PO4)2", "space_group": "C2/m", "property": "band gap", "method": {"name": "HSE06, without phonons or spin–orbit coupling, but for the values that name the coupling", "program": "dft"}, "notes": ["Coordinates of k are in the reciprocal axes of the conventional cell."], "values": {"band_gap_eV": 4.35, "gap_type": "direct", "valence_top_at": "zone-boundary point k = (1, 0, 0)", "conduction_bottom_at": "zone-boundary point k = (1, 0, 0)", "least_direct_gap_eV": 4.35, "band_gap_with_spin_orbit_eV": 4.35}, "measured": ["Measured on SrTi(PO4)2 (phase not stated): optical gap 3.6 eV (UV absorption edge, UV-Vis absorption)."], "structure": {"cell": {"a": 8.115, "b": 5.209, "c": 7.36, "beta": 93.5}, "sites": [["Sr", "2a", 0, 0, 0], ["Ti", "2c", 0, 0, 0.5], ["P", "4i", 0.3653, 0, 0.7183], ["O", "4i", 0.228, 0, 0.5654], ["O", "4i", 0.3053, 0, 0.908], ["O", "8j", 0.0269, 0.2581, 0.308]], "relaxed_in": "r²SCAN", "starting_structure": "a calculated one from the Materials Project"}, "ground_state": {"method": "r²SCAN", "program": "dft", "energy_above_hull_meV_per_atom": 0, "band_gap_eV": 3.04, "magnetic_order": "none"}, "notes_on_the_results": {"notes": ["The conduction bands are as low at Γ, to within 0.01 eV.", "Spin–orbit coupling doesn't change the gap in r²SCAN on this structure, and so is taken not to change HSE06's."], "on_the_method": {"known_error": "In our tests on 35 oxides of early transition metals to which it gave over 4 eV, HSE06's gap was always wider than the measured one, mostly an edge of absorption, by 1.0 eV on average."}}, "run_times": {"this_property": ["HSE06 single point with band energies (12 atoms, 36 k-points, bands at 6 k-points): 9 s on 16 vCPUs (AMD EPYC).", "r²SCAN+SOC single point with band energies (12 atoms, 64 k-points, with a search for the band edges over many further k-points): 12 s on 16 vCPUs (AMD EPYC).", "Together these used 5.6 vCPU-minutes.", "Of these, the runs added for a study of the band edges with spin–orbit coupling (methods run: r²SCAN+SOC) used 3.2 vCPU-minutes.", "A calculation may also rest on runs that weren't added for it."]}}